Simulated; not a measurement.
{"formula": "Ca3Si8P14", "space_group": "P2_1/c", "property": "point defect", "of": {"defect": "interstitial H"}, "method": {"name": "r²SCAN supercell at one k-point, searched from several starting structures in PBEsol, corrected for its size, and set against HSE06's band edges", "program": "VASP 6.6.1, with our DFT code for the band edges and the permittivity, and pydefect 0.10.1 for the correction", "known_error": "Hydrogen's levels were 0.07 eV from measured ones on average in eight semiconductors; formation energies were 0.5 eV off for Schottky and Frenkel pairs, nearly all in halides, and a like calculation of neutral oxygen vacancies was 0.8 eV off."}, "notes": ["Charges from +1 to −1 were calculated, in a supercell of 100 atoms whose images lie 12.5 Å apart. There, at one mean-value k-point, away from Γ, VASP relaxed 13 defect structures with PBEsol, and then, with r²SCAN, the best at each charge that the defect held. A relaxation stops, often at its first step in the second functional, once it is predicted to gain under 4 meV more in the first or 8 meV in the second, and that gain is counted. One that runs out of steps may have up to 50 meV left. The size correction (after Kumagai and Oba) uses a static permittivity of 13.0 to 14.6 by axis.", "H₂ is taken as no richer than at 1000 K and 1 bar, and all else is at 0 K.", "Only its likeliest places were calculated, so a lower one may have been missed. Only the nearest neighbours are listed, so longer bonds may be left out.", "The remaining notes are on the crystal's structure and ground state.", "The gap in r²SCAN is typically 20 to 30% too narrow, by our tests."], "structure": {"cell": {"a": 12.176, "b": 13.566, "c": 6.248, "beta": 90.85}, "sites": [["Ca", "2a", 0, 0, 0], ["Ca", "4e", 0.3322, 0.1542, 0.8254], ["Si", "4e", 0.0834, 0.1872, 0.4632], ["Si", "4e", 0.111, 0.6859, 0.0417], ["Si", "4e", 0.3476, 0.5467, 0.8833], ["Si", "4e", 0.3499, 0.6879, 0.3829], ["P", "4e", 0.141, 0.0537, 0.6422], ["P", "4e", 0.1458, 0.1786, 0.129], ["P", "4e", 0.1628, 0.5471, 0.8732], ["P", "4e", 0.167, 0.6736, 0.3871], ["P", "4e", 0.4088, 0.1031, 0.2876], ["P", "4e", 0.4174, 0.5535, 0.2241], ["P", "4e", 0.4244, 0.6795, 0.7165]], "relaxed_in": "r²SCAN", "starting_structure": "a calculated one from the Materials Project"}, "values": {"host_band_gap_eV": 1.53, "stable_charges": [1, -1], "transition_levels": [{"charges": "+1/-1", "above_valence_band_eV": 1.04, "below_conduction_band_eV": 0.48}], "formation_energy_with_fermi_level_at_valence_band_top_eV": {"+1": 0.28, "-1": 2.37}, "formation_energy_with_fermi_level_in_mid_gap_eV": 1.04, "growth_for_these_energies": {"favours_the_defect": "most", "chemical_potentials_from_elements_at_0_K_eV": {"H": -0.71}, "in_equilibrium_with": ["H₂ gas at 1000 K and 1 bar"]}}, "ground_state": {"method": "r²SCAN", "program": "our DFT code", "energy_above_hull_meV_per_atom": 0, "magnetic_order": "none"}, "notes_on_the_results": {"notes": ["Aligned by the mean electrostatic potential, HSE06's valence-band top lies 0.27 eV below r²SCAN's, and its conduction-band bottom 0.12 eV above r²SCAN's, whose gap is 1.13 eV with the supercell's settings. Unless it is said below, a deep level stays put while those edges move, so its depth changes by that edge's shift.", "The level (+1/−1) takes more than one electron at once (negative U), and there the charge 0 lies 0.41 eV higher by a hydrogen-like estimate.", "At a charge of +1, it has 1 P at 1.44 Å. At a charge of −1, it has 1 Si at 1.55 Å."]}, "run_times": {"this_property": ["Our DFT code, r²SCAN single point (50 atoms, 12 k-points): 9 s on 16 vCPUs (AMD EPYC).", "Our DFT code, HSE06 single point with band energies (50 atoms, 6 k-points, bands at 4 k-points): 3.7 min on 32 vCPUs (AMD EPYC).", "Our DFT code, r²SCAN single point with band energies (50 atoms, 45 k-points, bands at 4 k-points): 20 s on 16 vCPUs (AMD EPYC).", "Our DFT code, r²SCAN DFPT Γ-point phonons, permittivity and Born charges with their ground state (50 atoms, 20 k-points, further k-points of its own for the field's response): 7.1 min on 16 vCPUs (AMD EPYC).", "pydefect, finite-size charge corrections, 13 runs: 2 to 3 s each on 4 vCPUs, summing to 31 s.", "Its runs, timed or not, include those on the perfect crystal, and any on an element, but not those behind its hull of competing phases."]}}